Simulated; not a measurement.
{"formula": "MnFe3O5", "space_group": "Cmcm", "property": "effective masses", "method": {"name": "r²SCAN+U without spin–orbit coupling or phonons, as the bare bands' conductivity masses, averaged over each edge's carriers at 300 K", "program": "The DFT code and BoltzTraP2 26.3.1"}, "notes": ["A carrier's mass is the harmonic mean over directions.", "The distance to the next band is the least at one k-point, among the states within 0.1 eV of the edge.", "The masses are averaged over magnetic domains.", "The moments are held in their order, which a real crystal may have lost at 300 K. Another order, even of nearly the same energy, can halve or double a heavy mass.", "Values are capped at 50 mₑ. A heavier mass is only rough, and the interpolation's noise can make it far too light.", "These masses can depend strongly on the U, and with the same U two codes differed by a quarter in one of our tests. Real carriers in such a crystal may hop as small polarons, which are left out.", "The remaining notes are on the crystal's structure and ground state.", "In our tests on oxides, the gap in r²SCAN with a U missed measured ones by 0.5 eV on average, and was about as often too wide as too narrow.", "r²SCAN+U can choose the wrong magnetic order, or give one to a crystal that really has none."], "caution": "Some of these results are doubtful; see the notes after them.", "structure": {"cell": {"a": 2.947, "b": 9.951, "c": 12.567}, "sites": [["Mn", "4c", 0, 0.4868, 0.25], ["Fe", "4a", 0, 0, 0], ["Fe", "8f", 0, 0.2622, 0.6127], ["O", "4c", 0, 0.8319, 0.25], ["O", "8f", 0, 0.0983, 0.1411], ["O", "8f", 0, 0.3501, 0.0475]], "relaxed_in": "r²SCAN+U (U = 1.7 eV on Mn and 2.5 eV on Fe)", "starting_structure": "a calculated one from the Open Quantum Materials Database"}, "values": {"electron_mass_mₑ": 9.9, "electron_masses_by_direction_mₑ": {"along c": 5.7, "along a": 12, "along b": 24}, "electron_density_of_states_mass_mₑ": 14, "effective_density_of_conduction_states_at_300_K_per_cm3": 1.3e+21, "distance_to_the_next_conduction_band_of_its_spin_eV": 0.0, "hole_mass_mₑ": 8.4, "hole_masses_by_direction_mₑ": {"along a": 5.0, "along b": 7.0, "along c": "over 50"}, "hole_density_of_states_mass_mₑ": 8.9, "effective_density_of_valence_states_at_300_K_per_cm3": 6.6e+20, "distance_to_the_next_valence_band_of_its_spin_eV": 0.0}, "ground_state": {"method": "r²SCAN+U", "program": "dft", "energy_above_hull_meV_per_atom": 52, "magnetic_order": "antiferromagnetic", "kind_of_order_is_decided_in_this_method": false}, "notes_on_the_results": {"notes": ["Holes: 5.00 mₑ along a, 7.01 along b and 69 along c, with a harmonic mean of 8.40. Their density-of-states mass, with all bands and valleys, is 8.89 mₑ. At the edge's own wavevector, the next band of its spin lies 0.02 eV lower. Among the states within 0.1 eV of the edge, that vertical distance falls to zero.", "The magnetic cell is twice as large as the crystal's primitive cell. That folds the bands, so the next band can be the same one, brought from another wavevector.", "The remaining notes are on the crystal's structure and ground state.", "The lowest calculated mixture of competing phases rests on the fitted energy of Fe, with which that metal's compounds are usually off by 0.1 eV for each of its atoms, and seldom by over 0.3. Alloys and other metal-rich compounds of Fe are left out in r²SCAN+U, and one of them might lower the mixture.", "The magnetic order is undecided, since the lowest states are too close to rank with confidence.", "The gap depends on the order: in r²SCAN+U and on the same k-points, another state, with a net moment of 1.0 μB per formula unit, has a gap that is 0.69 eV narrower.", "In its magnetic order, a distortion strains the crystal by up to 0.3% and shifts atoms by up to 0.04 Å, which is averaged out in the structure that is given."], "on_the_method": {"known_error": "We have no test on magnets or on bands as narrow as its electrons' and holes', whose masses depend strongly on the functional and the U, and whose real carriers often hop as small polarons."}}, "run_times": {"this_property": ["r²SCAN+U single point with band energies, 6 runs (36 atoms, 162 k-points, spin-polarised): from 31 s (bands at 1 k-point) to 3.0 min (bands at 320 k-points) on 16 vCPUs (AMD EPYC), summing to 11 min.", "BoltzTraP2, band interpolation and Boltzmann transport (36 atoms, 28 bands, 494 irreducible k-points): 8 s on 4 vCPUs (AMD EPYC).", "Together these used 3.0 vCPU-hours."]}}